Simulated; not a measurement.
{"formula": "C7H6BrN3O", "space_group": "P-1", "property": "Bader charges", "method": {"name": "r²SCAN+rVV10, with Bader's analysis of the density", "program": "our DFT code", "known_error": "In our tests on over 100 crystals, our DFT code's and VASP's mean charges of an element differed by 0.01 e in the median, and by about 0.3 e at most, in perchlorates, where our DFT code's match a calculation with all the electrons."}, "notes": ["Sites are numbered by element in the order of the structure's list, and are given only where an element's atoms differ by 0.05 e or more.", "A Bader charge is not an oxidation state: in a salt it's usually smaller, and in an alloy it also counts how the atoms share the space.", "Our own script averages the atoms' charges, and gives any maximum of the density on a bond between two like atoms of a non-metal or metalloid to those atoms.", "The remaining notes are on the crystal's structure and ground state.", "In a crystal of molecules, the gap in r²SCAN+rVV10 was typically 35 to 45% narrower than by G₀W₀ in our tests."], "structure": {"cell": {"a": 4.322, "b": 9.426, "c": 10.265, "alpha": 115.71, "beta": 95.29, "gamma": 90.12}, "sites": [["C", "2i", 0.0424, 0.3838, 0.1599], ["C", "2i", 0.0472, 0.4867, 0.7175], ["C", "2i", 0.0819, 0.8061, 0.3976], ["C", "2i", 0.0697, 0.7654, 0.8706], ["C", "2i", 0.2637, 0.7727, 0.772], ["C", "2i", 0.2785, 0.6031, 0.1742], ["C", "2i", 0.3433, 0.6383, 0.6543], ["H", "2i", 0.0098, 0.8689, 0.9636], ["H", "2i", -0.0309, 0.8022, 0.4867], ["H", "2i", 0.0526, 0.1254, 0.6483], ["H", "2i", 0.3157, 0.8602, 0.4378], ["H", "2i", 0.3531, 0.3813, 0.0041], ["H", "2i", 0.4988, 0.646, 0.5801], ["O", "2i", 0.4418, 0.6941, 0.1489], ["N", "2i", 0.1007, 0.6461, 0.2888], ["N", "2i", 0.2398, 0.4423, 0.0954], ["N", "2i", 0.2365, 0.4928, 0.6268], ["Br", "2i", 0.4242, 0.9721, 0.7981]], "relaxed_in": "r²SCAN+rVV10", "starting_structure": "a measured one from the Crystallography Open Database"}, "values": {"mean_charges_e": {"C": 0.62, "H": 0.16, "O": -1.27, "N": -1.32, "Br": -0.07}, "charges_of_unlike_sites_e": {"C1": 0.44, "C2": 1.1, "C3": 0.34, "C4": 0.06, "C5": -0.11, "C6": 1.94, "C7": 0.56, "H1": 0.1, "H2": 0.07, "H3": 0.07, "H4": 0.05, "H5": 0.55, "H6": 0.11}, "mean_basin_volumes_Å3": {"C": 8.3, "H": 6.0, "O": 17.3, "N": 13.2, "Br": 35.8}}, "ground_state": {"method": "r²SCAN+rVV10", "program": "our DFT code", "energy_above_hull_meV_per_atom": 230, "magnetic_order": "none"}, "notes_on_the_results": {"notes": ["The remaining notes are on the crystal's structure and ground state.", "Its volume ends 6% smaller than in the measured structure from which it began. The calculation leaves out thermal and zero-point expansion."]}, "run_times": {"this_property": ["Our DFT code, r²SCAN+rVV10 single point with Bader charges (36 atoms, 120 k-points): 24 s on 16 vCPUs (AMD EPYC)."]}}